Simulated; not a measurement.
{"formula": "Zr12AlSn3", "space_group": "P4/mmm", "property": "electric field gradients and quadrupole couplings", "method": {"name": "r²SCAN", "program": "dft", "known_error": "In our tests on 74 crystals, 83 quadrupole couplings of various elements lay typically 10% from the measured ones, and within 25% four times in five, though small ones can be far off."}, "notes": ["The gradients are for atoms at rest. Vzz is the tensor's principal value of largest size. A coupling is the size of eQVzz/h, for the isotope's tabulated quadrupole moment Q (Stone, IAEA, INDC(NDS)-0833, 2021). A site's number counts its element's sites in the structure's order.", "Spin–orbit coupling is left out, which can move the gradients at and beside Sn. In our tests it moved some heavy elements' by next to nothing, and Bi's in Bi₂Se₃ by over half."], "structure": {"cell": {"a": 4.435, "c": 17.873}, "sites": [["Zr", "1a", 0, 0, 0], ["Zr", "1b", 0, 0, 0.5], ["Zr", "2g", 0, 0, 0.2463], ["Zr", "4i", 0, 0.5, 0.1202], ["Zr", "4i", 0, 0.5, 0.373], ["Al", "1c", 0.5, 0.5, 0], ["Sn", "1d", 0.5, 0.5, 0.5], ["Sn", "2h", 0.5, 0.5, 0.2483]], "relaxed_in": "r²SCAN", "starting_structure": "a guess, made by putting other elements into another crystal's structure, and relaxing or resizing it with learned potentials"}, "values": {"sites": {"Zr1": {"Vzz_1e21_V_per_m2": null}, "Zr2": {"Vzz_1e21_V_per_m2": -7.59, "asymmetry": 0.0, "isotope": "91Zr", "quadrupole_coupling_size_MHz": 32.3, "highest_NQR_line_MHz": 9.69}, "Zr3": {"Vzz_1e21_V_per_m2": -7.27, "asymmetry": 0.0, "isotope": "91Zr", "quadrupole_coupling_size_MHz": 30.9, "highest_NQR_line_MHz": 9.28}, "Zr4": {"Vzz_1e21_V_per_m2": -3.13, "asymmetry": 0.16, "isotope": "91Zr", "quadrupole_coupling_size_MHz": 13.3, "highest_NQR_line_MHz": 3.98}, "Zr5": {"Vzz_1e21_V_per_m2": -6.54, "asymmetry": 0.15, "isotope": "91Zr", "quadrupole_coupling_size_MHz": 27.8, "highest_NQR_line_MHz": 8.32}, "Al": {"Vzz_1e21_V_per_m2": -0.36, "asymmetry": 0.0, "Vzz_axis": "along c", "isotope": "27Al", "quadrupole_coupling_size_MHz": 1.28, "highest_NQR_line_MHz": 0.384}, "Sn1": {"Vzz_1e21_V_per_m2": null}, "Sn2": {"Vzz_1e21_V_per_m2": 0.36, "asymmetry": 0.0}}}, "ground_state": {"method": "r²SCAN", "program": "dft", "energy_above_hull_meV_per_atom": 32, "magnetic_order": "none"}, "notes_on_the_results": {"notes": ["In 10²¹ V/m², Vzz comes out as +0.09 (asymmetry 0.00) at Zr1 and −0.49 (asymmetry 0.00) at Sn1. That isn't given as a value, since it changes much with the k-points.", "By Löwdin's projections, Al's p orbital along the axis of Vzz holds 0.89 electrons, and the two across it 0.86 each on average. These counts move charge from anions to cations, so they compare only between sites with like neighbours, and to about 0.03 electron. In our tests an imbalance of under 0.2 electron followed the gradient poorly.", "At Zr2, Zr3, Zr4, Zr5 and Sn2, a coarser mesh of k-points may change the gradient by up to a quarter, or by 0.04 × 10²¹ V/m² where it is small."]}, "run_times": {"this_property": ["r²SCAN single point with electric field gradients (16 atoms, 588 k-points): 15 s on 16 vCPUs (AMD EPYC).", "r²SCAN single point with electric field gradients (16 atoms, 256 k-points): 25 s on 4 vCPUs (AMD EPYC).", "r²SCAN single point (16 atoms, 676 k-points): 26 s on 16 vCPUs (AMD EPYC).", "Together these used 13 vCPU-minutes."]}}